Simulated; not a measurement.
{"series": "Sb at the interfaces of Cu (fcc)", "what_changes": "the other material or the faces that meet", "about": "These values are gathered from the members' own records, and the series may have further members that aren't given here. A pair of members is compared in the methods that have both. The methods disagree on it if two put it in opposite orders, each by more than any stated margin, and it's otherwise too close to tell if one is within that margin. Signs are counted likewise. A percentage is null where the mean size is within the margin. Agreement between methods doesn't show that they're right.", "quantities": [{"quantity": "segregation energy, in eV: the guest's lowest form at the interface less its lowest in the bulk, so negative where it's bound", "methods_and_checks": ["r²SCAN relaxations, from a learned potential's search, with the other methods as single points on those structures, scaled to their own lattices. They're at 0 K, with one guest in a small periodic cell. In our tests on 6 cases at interfaces, twice the area moved the lowest segregation energy by 0.04 eV on average (8% of the mean size, and at most 0.11 eV), and the change in the work of separation by 0.07 eV on average (8% of the mean size, and at most 0.18 eV). Harder searches on other potentials found a form over 0.05 eV lower, in the bulk or at the interface, in none of 20 random cases, and on the faces in 4 of 20. None of those tests had a compound wire or SiO2. Too few measurements could be compared to pass or fail our segregation energies at interfaces. Against the only one, a loosely measured enthalpy at Al's interface with Al₂O₃, r²SCAN bound the guest too weakly, by 57% of the measured size."], "members": [{"member": "coincidence interface of Cu(111) with Al-terminated α-Al2O3(0001)", "r²SCAN": -0.82, "PBEsol": -0.82, "RPBE": -0.75}, {"member": "coincidence interface of Cu(111) with N-terminated TiN(111)", "PBEsol": 0.09, "RPBE": 0.06}, {"member": "coincidence interface of Cu(111) with β-Si3N4(0001)", "r²SCAN": -0.62, "PBEsol": -0.6, "RPBE": -0.59}, {"member": "coincidence interface of Cu(111) with Ru(0001)", "r²SCAN": -0.48, "RPBE": -0.54}, {"member": "coincidence interface of Cu(111) with bcc Ta(110)", "r²SCAN": -0.64, "PBEsol": -0.57, "RPBE": -0.62}, {"member": "coincidence interface of Cu(111) with Ti-terminated TiN(111)", "r²SCAN": -0.52, "PBEsol": -0.55, "RPBE": -0.56}, {"member": "coincidence interface of Cu(111) with Ta-terminated trigonal Ta2N(0001)", "r²SCAN": -0.28, "PBEsol": -0.29, "RPBE": -0.37}]}, {"quantity": "change in the ideal work of separation, in eV for each guest, when the interface is parted into two free faces, with the guest on the face of the wire", "methods_and_checks": ["r²SCAN relaxations, from a learned potential's search, with the other methods as single points on those structures, scaled to their own lattices. They're at 0 K, with one guest in a small periodic cell. In our tests on 6 cases at interfaces, twice the area moved the lowest segregation energy by 0.04 eV on average (8% of the mean size, and at most 0.11 eV), and the change in the work of separation by 0.07 eV on average (8% of the mean size, and at most 0.18 eV). Harder searches on other potentials found a form over 0.05 eV lower, in the bulk or at the interface, in none of 20 random cases, and on the faces in 4 of 20. None of those tests had a compound wire or SiO2. This sort missed its lab check, of the sign of a guest's effect on adhesion. With the guest in the lowest form that counted on either face, r²SCAN (in some cases r²SCAN+rVV10) had the right sign in 12 of 13 cases where it lowers a measured adhesion, and in 6 of 11 where it raises one (3 of 11 before we found values on oxides' faces unsound, and stopped counting them). With the guest kept on the wire's face those were 9 of 13 and 9 of 11. Most of the measurements are loose, and a bare face can be far more reactive than a real one."], "members": [{"member": "coincidence interface of Cu(111) with Al-terminated α-Al2O3(0001)", "note": "So its faces are metastable, and the value of a guest that disturbs them is unsure by up to about 0.6 eV.", "r²SCAN": -1.7, "PBEsol": -1.52, "RPBE": -1.23}, {"member": "coincidence interface of Cu(111) with N-terminated TiN(111)", "r²SCAN": -2.09, "PBEsol": -1.89, "RPBE": -1.59}, {"member": "coincidence interface of Cu(111) with β-Si3N4(0001)", "note": "The clean Cu parts more easily within itself, so this isn't where the joint would break, and its own atoms may also gain by staying on the other face. So its faces are metastable, and the value of a guest that disturbs them is unsure by up to about 0.7 eV. The bare Si3N4 is rough and soft. ", "r²SCAN": -1.64, "PBEsol": -1.5, "RPBE": -1.14}, {"member": "coincidence interface of Cu(111) with Ru(0001)", "note": "The clean Cu parts more easily within itself, so this isn't where the joint would break, and its own atoms may also gain by staying on the other face.", "r²SCAN": -1.46, "PBEsol": -1.32, "RPBE": -0.99}, {"member": "coincidence interface of Cu(111) with bcc Ta(110)", "note": "The clean Cu parts more easily within itself, so this isn't where the joint would break, and its own atoms may also gain by staying on the other face.", "r²SCAN": -1.28, "PBEsol": -1.2, "RPBE": -0.88}, {"member": "coincidence interface of Cu(111) with Ti-terminated TiN(111)", "note": "In r²SCAN, PBEsol and RPBE, on the faces, the cell without the guest is magnetic, and the guest can change its moments. The clean Cu parts more easily within itself, so this isn't where the joint would break, and its own atoms may also gain by staying on the other face.", "r²SCAN": -1.42, "PBEsol": -1.25, "RPBE": -0.97}, {"member": "coincidence interface of Cu(111) with Ta-terminated trigonal Ta2N(0001)", "note": "The clean Cu parts more easily within itself, so this isn't where the joint would break, and its own atoms may also gain by staying on the other face.", "r²SCAN": -1.67, "PBEsol": -1.5, "RPBE": -1.16}], "agreement": {"margin": 0.05, "all methods": {"on_each_member's_sign": {"agree": 7, "disagree": 0}, "on_each_pair's_order": {"agree": 16, "disagree": 0, "too_close_to_tell": 5}}, "PBEsol against r²SCAN": {"on_each_member's_sign": {"agree": 7, "disagree": 0}, "on_each_pair's_order": {"agree": 16, "disagree": 0, "too_close_to_tell": 5}, "mean_difference": 0.154, "mean_absolute_difference_as_percent_of_the_mean_size": 9.6, "mean_absolute_difference_in_changes_between_members_as_percent_of_their_mean_size": 14.7}, "RPBE against r²SCAN": {"on_each_member's_sign": {"agree": 7, "disagree": 0}, "on_each_pair's_order": {"agree": 18, "disagree": 0, "too_close_to_tell": 3}, "mean_difference": 0.471, "mean_absolute_difference_as_percent_of_the_mean_size": 29.3, "mean_absolute_difference_in_changes_between_members_as_percent_of_their_mean_size": 14.4}}}, {"quantity": "change in the ideal work of separation, in eV for each guest, when the interface is parted into two free faces, with the guest on the face of the other material", "methods_and_checks": ["r²SCAN relaxations, from a learned potential's search, with the other methods as single points on those structures, scaled to their own lattices. They're at 0 K, with one guest in a small periodic cell. In our tests on 6 cases at interfaces, twice the area moved the lowest segregation energy by 0.04 eV on average (8% of the mean size, and at most 0.11 eV), and the change in the work of separation by 0.07 eV on average (8% of the mean size, and at most 0.18 eV). Harder searches on other potentials found a form over 0.05 eV lower, in the bulk or at the interface, in none of 20 random cases, and on the faces in 4 of 20. None of those tests had a compound wire or SiO2. This sort missed its lab check, of the sign of a guest's effect on adhesion. With the guest in the lowest form that counted on either face, r²SCAN (in some cases r²SCAN+rVV10) had the right sign in 12 of 13 cases where it lowers a measured adhesion, and in 6 of 11 where it raises one (3 of 11 before we found values on oxides' faces unsound, and stopped counting them). With the guest kept on the wire's face those were 9 of 13 and 9 of 11. Most of the measurements are loose, and a bare face can be far more reactive than a real one."], "members": [{"member": "coincidence interface of Cu(111) with N-terminated TiN(111)", "r²SCAN": -2.29, "RPBE": -1.55}, {"member": "coincidence interface of Cu(111) with β-Si3N4(0001)", "note": "The clean Cu parts more easily within itself, so this isn't where the joint would break, and its own atoms may also gain by staying on the other face. So its faces are metastable, and the value of a guest that disturbs them is unsure by up to about 0.7 eV. The bare Si3N4 is rough and soft. "}, {"member": "coincidence interface of Cu(111) with Ru(0001)", "note": "The clean Cu parts more easily within itself, so this isn't where the joint would break, and its own atoms may also gain by staying on the other face.", "r²SCAN": -1.94, "PBEsol": -1.75, "RPBE": -1.64}, {"member": "coincidence interface of Cu(111) with bcc Ta(110)", "note": "The clean Cu parts more easily within itself, so this isn't where the joint would break, and its own atoms may also gain by staying on the other face.", "r²SCAN": -1.99}, {"member": "coincidence interface of Cu(111) with Ti-terminated TiN(111)", "note": "In r²SCAN, PBEsol and RPBE, on the faces, the cell without the guest is magnetic, and the guest can change its moments. The clean Cu parts more easily within itself, so this isn't where the joint would break, and its own atoms may also gain by staying on the other face.", "r²SCAN": -2.12, "PBEsol": -1.83, "RPBE": -1.84}, {"member": "coincidence interface of Cu(111) with Ta-terminated trigonal Ta2N(0001)", "note": "The clean Cu parts more easily within itself, so this isn't where the joint would break, and its own atoms may also gain by staying on the other face.", "r²SCAN": -2.57, "PBEsol": -2.33}]}]}